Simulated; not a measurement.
{"formula": "SrNiF4", "space_group": "P2_1/c", "property": "electric field gradients and quadrupole couplings", "method": {"name": "r²SCAN+U (U = 2.4 eV on Ni)", "program": "our DFT code", "known_error": "In our tests on 74 crystals, none a known magnet or with a U, 83 quadrupole couplings lay typically 10% from the measured ones, but small ones can be far off, and in four salts with nearly degenerate d orbitals Fe's Mössbauer splittings were mostly 1.6 to 3 times too large."}, "notes": ["The gradients are for atoms at rest. Vzz is the tensor's principal value of largest size. A coupling is the size of eQVzz/h, for the isotope's tabulated quadrupole moment Q (Stone, IAEA, INDC(NDS)-0833, 2021). A site's number counts its element's sites in the structure's order.", "The gradient at Ni is less sure than the known error says. In our repeats of gradients over 0.3 × 10²¹ V/m² that passed our other checks, our DFT code's and VASP's sizes differed by over a quarter at 17 of 48 sites of Ni and 12 of 44 of Ir, against 4% of all others.", "The gradients are those of the magnetic state, whose order, uneven filling of the orbitals or slight distortion can give a site a gradient or an asymmetry that the structure's symmetry forbids. Where it makes a site's atoms differ, the largest is given. An NQR line leaves out the hyperfine field of that order, which would split it.", "The remaining notes are on the crystal's structure and ground state.", "In our tests on five chlorides and bromides, the gap in r²SCAN with a U was up to 1.5 eV too narrow. We have tested no fluoride, whose gap may be several eV too narrow.", "r²SCAN+U can choose the wrong magnetic order, or give one to a crystal that really has none."], "values": {"sites": {"Sr": {"Vzz_1e21_V_per_m2": 6.44, "asymmetry": 0.58, "isotope": "87Sr", "quadrupole_coupling_size_MHz": 47.5, "highest_NQR_line_MHz": 7.69}, "Ni": {"Vzz_1e21_V_per_m2": 1.58, "asymmetry": 0.2, "Vzz_axis": "towards a neighbouring F", "isotope": "61Ni", "quadrupole_coupling_size_MHz": 6.19, "highest_NQR_line_MHz": 3.12}, "F1": {"Vzz_1e21_V_per_m2": 4.53, "asymmetry": 0.06}, "F2": {"Vzz_1e21_V_per_m2": 5.1, "asymmetry": 0.09}, "F3": {"Vzz_1e21_V_per_m2": 9.23, "asymmetry": 0.29}, "F4": {"Vzz_1e21_V_per_m2": 7.76, "asymmetry": 0.47}}}, "structure": {"cell": {"a": 7.529, "b": 5.588, "c": 7.938, "beta": 102.33}, "sites": [["Sr", "4e", 0.1824, 0.2285, 0.4104], ["Ni", "4e", 0.3289, 0.7256, 0.2029], ["F", "4e", 0.1066, 0.5148, 0.1664], ["F", "4e", 0.1626, -0.0002, 0.1384], ["F", "4e", 0.3287, 0.6735, 0.9501], ["F", "4e", 0.4393, 0.0981, 0.7772]], "relaxed_in": "r²SCAN+U (U = 2.4 eV on Ni)", "starting_structure": "a calculated one from the Alexandria database"}, "ground_state": {"method": "r²SCAN+U", "program": "our DFT code", "energy_above_hull_meV_per_atom": 20, "magnetic_order": "antiferromagnetic"}, "notes_on_the_results": {"notes": ["By Löwdin's projections, Ni's d orbitals hold 8.19 electrons, and dxy + dx²−y² − (dxz + dyz)/2 − dz² is +0.01, with z along the axis of Vzz. These counts move charge from anions to cations, so they compare only between sites with like neighbours, and to about 0.03 electron. A positive imbalance makes Vzz more positive, but uneven p orbitals, which aren't counted, often outweigh it.", "The remaining notes are on the crystal's structure and ground state.", "Another structure of this formula, one from the Materials Project in space group Cmc2_1, lies 6 meV per atom below the crystal."]}, "run_times": {"this_property": ["Our DFT code, r²SCAN+U single point with electric field gradients (24 atoms, 120 k-points, spin-polarised): 65 s on 16 vCPUs (AMD EPYC).", "Our DFT code, r²SCAN+U single point (24 atoms, 120 k-points, spin-polarised): 70 s on 16 vCPUs (AMD EPYC).", "Together these used 36 vCPU-minutes."]}}